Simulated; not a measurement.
{"formula": "Rb2HgTeS", "space_group": "P2_1/m", "property": "spin–orbit splittings at the band edges", "method": {"name": "r²SCAN with spin–orbit coupling", "program": "dft", "known_error": "In our tests on 11 semiconductors with no atom heavier than tellurium, r²SCAN's split-off energies were typically 5% under the measured ones (in Carrier and Wei, arXiv:cond-mat/0403409), while its gaps are usually too narrow, and its spin splittings have had only one test against measurement (Sakano et al., arXiv:1205.3005)."}, "notes": ["The bands, and so the gap, were made self-consistent with spin–orbit coupling, with no atom moved.", "The crystal has an inversion, which with time reversal keeps every level twofold, so no band's spins are split.", "The remaining notes are on the crystal's structure and ground state.", "The gap in r²SCAN+rVV10 is typically 20 to 30% too narrow, by our tests."], "values": {"r²SCAN_gap_without_the_coupling_eV": 1.26, "r²SCAN_gap_with_the_coupling_eV": 1.25, "valence_top_at": "Γ", "conduction_bottom_at": "Γ", "valence_spin_splitting_meV": 0, "valence_spin_splitting_coefficient_α_eV_Å": 0, "conduction_spin_splitting_meV": 0, "conduction_spin_splitting_coefficient_α_eV_Å": 0}, "structure": {"cell": {"a": 8.22, "b": 4.623, "c": 10.373, "beta": 106.4}, "sites": [["Rb", "2e", 0.1783, 0.25, 0.3945], ["Rb", "2e", 0.2188, 0.25, 0.9672], ["Hg", "2e", 0.5173, 0.25, 0.7405], ["Te", "2e", 0.6885, 0.25, 0.3028], ["S", "2e", 0.8211, 0.25, 0.8213]], "relaxed_in": "r²SCAN+rVV10", "starting_structure": "a calculated one from the Alexandria database"}, "ground_state": {"method": "r²SCAN+rVV10", "program": "dft", "energy_above_hull_meV_per_atom": 25, "magnetic_order": "none"}, "notes_on_the_results": {"notes": ["Without the coupling, neither edge is a threefold level that lies clear of the other bands, so no split-off energy is given."]}, "run_times": {"this_property": ["r²SCAN single point, 2 runs (10 atoms): 9 s (30 k-points) and 17 s (96 k-points) on 4 vCPUs (Intel Xeon).", "r²SCAN single point with band energies (10 atoms, 30 k-points, bands at 70 k-points): 6 s on 16 vCPUs (AMD EPYC).", "r²SCAN single point with band energies (10 atoms, 30 k-points, bands at 5 k-points): 8 s on 4 vCPUs (Intel Xeon).", "r²SCAN+SOC single point with band energies (10 atoms, 30 k-points, with a search for the band edges over many further k-points): 14 s on 16 vCPUs (AMD EPYC).", "Together these used 7.6 vCPU-minutes."]}}